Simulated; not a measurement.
{"formula": "Cu3VO4", "space_group": "I-42m", "property": "quasiparticle band gap", "method": {"name": "G₀W₀ from r²SCAN with the DFT code's correction for the incomplete basis, without phonons or spin–orbit coupling, but for the values that name the coupling", "program": "The DFT code, with the basis correction from", "known_error": "In our tests on 40 compounds of Cu, G₀W₀ from r²SCAN with the basis correction and the self-energy's diagonal alone missed 26 measured band gaps by 0.3 eV on average (by 14% in the median) and by 0.8 at worst, and was too wide in 6 and too narrow in 20. It lay from 0.19 eV below to 0.78 eV above the 14 measured optical gaps, which excitons can lower, and differed from them by 7% in the median. Spin–orbit coupling was included in those tests."}, "notes": ["For the gap with spin–orbit coupling, each band edge is moved as the coupling moves it in r²SCAN.", "Coordinates of k are in the reciprocal axes of the conventional cell.", "The remaining notes are on the crystal's structure and ground state.", "A real form can lie above another if it is made at high pressure or temperature. DFT can also misrank two forms, as r²SCAN puts rutile above anatase, and hcp Co above bcc.", "r²SCAN binds monovalent Cu in oxides too weakly against divalent Cu and the metal, by about 0.1 eV for each Cu atom in our test against measurement. So it makes Cu₂O unstable against CuO and Cu, though the real one is stable."], "caution": "The crystal's structure or ground state is in some doubt; see the notes after the results.", "structure": {"cell": {"a": 4.535, "c": 8.928}, "sites": [["Cu", "2a", 0, 0, 0], ["Cu", "4d", 0, 0.5, 0.25], ["V", "2b", 0, 0, 0.5], ["O", "8i", 0.2242, 0.2242, 0.3866]], "relaxed_in": "r²SCAN", "starting_structure": "a calculated one from the Materials Project"}, "values": {"band_gap_eV": 1.12, "gap_type": "indirect", "valence_top_at": "near k = (0.42, 0, 0)", "conduction_bottom_at": "Γ", "least_direct_gap_eV": 1.25, "least_direct_gap_at": "Γ", "numerical_error_eV": 0.25, "quasiparticle_weight_at_valence_top": 0.6, "quasiparticle_weight_at_conduction_bottom": 0.76, "gap_between_the_same_states_in_r²SCAN_eV": 0.43, "gap_between_the_same_states_with_bare_exchange_eV": 12.3, "band_gap_with_spin_orbit_eV": 1.1, "least_direct_gap_with_spin_orbit_eV": 1.24}, "measured": ["Measured: optical gap 1.17 eV (roughly, at an unstated temperature, by diffuse reflectance, on a powder)."], "ground_state": {"method": "r²SCAN", "program": "dft", "energy_above_hull_meV_per_atom": 53, "band_gap_eV": 0.43, "magnetic_order": "none"}, "notes_on_the_results": {"notes": ["On 128 k-points, with the screening and the empty bands cut off at 100 eV, G₀W₀'s gap is an unconverged 0.48 eV between the final edge states. Extrapolating the mesh, from 64 and 128 points, changes that by +0.01 eV. The DFT code's own correction for the incomplete basis, taken from two further runs on that finer mesh, one without it and one with it and with the program's own choice of bands and screening cutoff, changes it by +0.63 eV. An edge lies between the mesh's points, where the correction is interpolated. The numerical error is about ±0.25 eV, mostly from the basis. The basis's share of that error isn't measured for this crystal, but is taken as 40% of the correction, and at least 0.25 eV.", "The compact d levels of Cu and V converge very slowly with the basis in GW, so where they form a band edge, the gap rests on the DFT code's correction for that basis, and may be off by a few tenths of an eV. Its accuracy isn't established for V, where the error may be larger.", "Spin–orbit coupling changes r²SCAN's gap by under 0.02 eV.", "A quasiparticle's weight is near the value under which the one-step correction is unreliable.", "As is usual, this G₀W₀ takes only the self-energy's diagonal, and linearises the quasiparticle equation. The weights Z are from the runs without the basis correction.", "The DFT code gives the quasiparticle levels and their correction for the basis, and our own scripts extrapolate them in k-points and interpolate them onto a denser mesh of k-points.", "The remaining notes are on the crystal's structure and ground state.", "Another structure of this formula, one built by analogy with a form of Ag₃VO₄, in space group C2/c, lies 24 meV per atom below the crystal."]}, "run_times": {"this_property": ["G₀W₀@r²SCAN quasiparticle energies with their ground state, 2 runs (8 atoms, 255 bands, 100 eV screening cutoff): 26 s (4×4×4 k-mesh) and 52 s (128 k-points) on 4 vCPUs (AMD EPYC).", "r²SCAN single point with band energies, 2 runs (8 atoms, 245 k-points): 8 s (bands at 2 k-points) and 9 s (bands at 14 k-points) on 4 vCPUs (AMD EPYC).", "G₀W₀@r²SCAN quasiparticle energies without the basis correction, with their ground state (8 atoms, 128 k-points, 255 bands, 100 eV screening cutoff): 96 s on 4 vCPUs (Intel Xeon).", "G₀W₀@r²SCAN quasiparticle energies with the basis correction, with their ground state (8 atoms, 128 k-points, 192 bands, 100 eV screening cutoff): 2.0 min on 4 vCPUs (Intel Xeon).", "r²SCAN+SOC single point with band energies (8 atoms, 147 k-points, with a search for the band edges over many further k-points): 10 s on 16 vCPUs (AMD EPYC).", "Together these used 24 vCPU-minutes."]}}